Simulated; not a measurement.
{"formula": "AlOBr", "space_group": "Pca2_1", "property": "band gap", "method": {"name": "HSE06, without phonons or spin–orbit coupling, but for the values that name the coupling", "program": "our DFT code", "known_error": "In our tests on crystals other than halides to which it gave 4 to 6 eV, HSE06 missed 14 measured band gaps by 0.4 eV on average, nearly always too narrow, and 28 edges of absorption by as much, either way."}, "structure": {"cell": {"a": 5.572, "b": 8.644, "c": 4.956}, "sites": [["Al", "4a", 0.0914, 0.0911, 0], ["O", "4a", 0.1278, 0.0353, 0.3456], ["Br", "4a", 0.0047, 0.6663, 0.3928]], "relaxed_in": "r²SCAN+rVV10", "starting_structure": "a calculated one from the Materials Project"}, "values": {"band_gap_eV": 4.38, "gap_type": "direct", "valence_top_at": "Γ", "conduction_bottom_at": "Γ", "least_direct_gap_eV": 4.38, "band_gap_with_spin_orbit_eV": 4.3}, "ground_state": {"method": "r²SCAN+rVV10", "program": "our DFT code", "energy_above_hull_meV_per_atom": 30, "band_gap_eV": 3.68, "magnetic_order": "none"}, "notes_on_the_results": {"notes": ["The gap with spin–orbit coupling is HSE06's, less the 0.08 eV that the coupling takes from the gap in r²SCAN on this structure.", "The remaining notes are on the crystal's structure and ground state.", "An estimate puts this formula's other structure higher. It rests on a stored DFT result in VASP's r²SCAN, shifted by a fit to the scale of our DFT code's r²SCAN+rVV10. Only the shift depends on a structure that a learned potential relaxed."]}, "run_times": {"this_property": ["Our DFT code, HSE06 single point with band energies (12 atoms, 24 k-points, bands at 3 k-points): 19 s on 16 vCPUs (Intel Xeon).", "Our DFT code, r²SCAN single point, 2 runs (12 atoms): 4 s (36 k-points) and 13 s (180 k-points) on 4 vCPUs.", "Our DFT code, r²SCAN single point with band energies, 2 runs (12 atoms, 36 k-points): 7 s (bands at 4 k-points) and 10 s (bands at 68 k-points) on 4 vCPUs.", "Our DFT code, r²SCAN+SOC single point with band energies (12 atoms, 36 k-points, with a search for the band edges over many further k-points): 58 s on 16 vCPUs (Intel Xeon).", "Together these used 23 vCPU-minutes.", "Of these, the runs added for a study of the band edges with spin–orbit coupling (methods run: r²SCAN, r²SCAN+SOC) used 18 vCPU-minutes.", "A calculation may also rest on runs that weren't added for it."]}}